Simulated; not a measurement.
{"property": "adsorption energy", "adsorbate": "Cl", "adsorbate_name": "chlorine atom", "adsorbate_formula": "Cl", "surface": "bare ZrN(100)", "series": ["Adsorption of single atoms on bare ZrN(100), changing the element", "Adsorption of Cl on the bare (100) faces of cubic nitrides and carbides, changing the compound"], "definition": "The energy of the slab with one adsorbate, less those of the relaxed clean slab and the free adsorbate, so that a negative one means binding. It has no zero-point, thermal or spin–orbit term.", "method": "Plane-wave PAW DFT, with a dipole correction and Gaussian smearing of 0.2 eV, extrapolated to none. r²SCAN+rVV10 relaxed the slabs at a cutoff of 570 eV with a shifted 2×2 mesh, and their energies are single points with a Γ-centred 3×3 mesh. rev-vdW-DF2, vdW-DF2 and RPBE each relaxed the lowest structure and its references again, with no search of its own (so a looser form may be lower in it) and with the slab scaled to its own lattice, at 510 eV (570 for vdW-DF2). The free adsorbate is in a box, at Γ with 0.01 eV of smearing. The DFT code's cutoffs are the middle of a smooth edge, and its single points have its search for lower electronic states. The slab's runs have no spin, and that with the adsorbate was tested for a magnetic state.", "slab": "The slab was cut from the bulk crystal, with 4 atomic layers. The lowest 2 are held at the bulk's places. Its cell has 52 Zr and 52 N, and one adsorbate on one side, which is 0.73 per nm².", "search": "The learned potential PET-MAD with D3 and another learned potential proposed poses from 128 starts and 8 further moves. DFT took a few steps in 4 trials, and went on to relax 3. The search didn't look for reactions with the surface or for sites beneath it, which may lie lower. Starts were put in contact, so a barrier may lie between the gas and a structure here.", "known_errors": "Against 5 measured energies of small molecules on RuO₂, IrO₂ and TiN, r²SCAN+rVV10 failed our check. It missed them by 0.47 eV on average (41% of their mean), mostly binding too strongly. The other methods' errors in the energies were 31% in rev-vdW-DF2, 17% in vdW-DF2 and 36% in RPBE. None of those adsorbates had Cl. Against the RPA on its own structures, on Cu, Ru, Mo and TiN, r²SCAN+rVV10 bound molecules more strongly by 0.42 eV on average (44%, in 38 cases), and atoms and radicals by 0.45 eV (12%, in 17). rev-vdW-DF2 did so by 21% and 13%. In 70 random cases, two searches that were at least as thorough as this one differed by over 0.05 eV in five (by up to 1.2 eV, or about 50%), and in a sixth only one of them found a minimum with the molecule whole. So a lower structure is missed in a few per cent or more. In 25 cases, 1.3 to 2 times the area moved the energy by 0.02 eV on average (1%), and 0.19 at most. On ten metallic faces two more held layers moved CO's and O's energies by 0.06 eV on average (2%), and by 0.13 at most.", "doubts": ["Some of these results are doubtful; see the notes after them."], "adsorption_energy_eV": {"r²SCAN+rVV10": -4.91, "rev-vdW-DF2": -4.62, "vdW-DF2": -4.52, "RPBE": -4.3}, "the_same_from_half_of_Cl2_eV": {"r²SCAN+rVV10": -3.6, "rev-vdW-DF2": -3.2, "vdW-DF2": -3.38, "RPBE": -3.01}, "in_r²SCAN+rVV10": {"geometry": {"about": "A bond here is a distance within 0.4 Å of the sum of two covalent radii, or 0.3 Å with H.", "binding": "It is bonded to 1 Zr of the surface.", "bonds_to_the_surface": {"adsorbate Cl to surface Zr (which had 5 N among its neighbours)": {"ang": [2.5], "bond_index_ICOBI": [0.67]}}, "height_of_its_lowest_Cl_over_the_outermost_N_and_Zr_ang": 2.63, "largest_move_in_the_slab_but_for_H_ang": {"Zr": 0.21}, "shortest_distance_to_its_periodic_images_ang": 11.67}, "parts_of_the_energy_eV": {"straining_the_slab": 0.33, "joining_the_two_in_those_shapes": -5.24}, "rVV10's_term_within_the_whole_eV": -0.09, "bader_charges_e": {"net_on_the_adsorbate's_atoms": -0.77, "at_its_closest_bonds_before_and_after": {"surface Zr (which had 5 N among its neighbours)": [1.99, 2.2]}}, "work_function_clean_and_covered_eV": [2.3, 3.0], "d_band_centre_of_the_clean_site_from_the_fermi_level_eV": {"Zr": 1.4}, "moments_muB": {"free_adsorbate": 1.0, "clean_slab": 0.0, "slab_with_the_adsorbate": 0.0, "of_which_on_the_adsorbate_by_hirshfeld": 0.0}, "vibrations": {"about": "Harmonic and unscaled. The slab is fixed but for atoms bonded to the adsorbate (unless 6.5 or more times as heavy as their partner), so some modes are partly the slab's. The zero-point change is with all of it fixed. The adsorbed list has only modes with over 12% of their kinetic energy on the adsorbate. Modes against the surface are rough, and those under 100 cm⁻¹ aren't listed.", "adsorbed_per_cm": [289], "change_of_zero_point_energy_on_adsorption_eV": 0.02}, "other_relaxed_structures": [{"binding": "It is bonded to 2 Zr of the surface.", "closest_bonds": ["adsorbate Cl to surface Zr (which had 5 N among its neighbours), 2.81 Å", "adsorbate Cl to surface Zr (which had 5 N among its neighbours), 2.82 Å"], "energy_from_the_same_zero_eV": -4.72}], "structure": {"about": "In Å, from the slab's nearest atom, with z along the outward normal.", "cell_ang": [[11.67, 0.0, 0.0], [0.0, 11.67, 0.0], [0.0, 0.0, 24.0]], "adsorbate": ["Cl 0.00 0.00 2.50"], "nearest_atoms_of_the_slab": ["Zr 0.00 0.00 0.00", "N -0.45 2.25 -0.12", "N -2.25 -0.45 -0.12", "N 2.25 0.45 -0.12", "N 0.45 -2.25 -0.12", "Zr -2.69 1.79 -0.20", "Zr 1.80 2.69 -0.20", "Zr -1.79 -2.69 -0.20", "Zr 2.69 -1.80 -0.20", "N 0.00 0.00 -2.33"]}}, "as_the_other_functionals_relaxed_it": {"rev-vdW-DF2": {"lattice_longer_by_percent": 0.0, "bond_from_its_Cl_to_Zr_ang": 2.5}, "vdW-DF2": {"lattice_longer_by_percent": 2.4, "bond_from_its_Cl_to_Zr_ang": 2.53}, "RPBE": {"lattice_longer_by_percent": 0.9, "bond_from_its_Cl_to_Zr_ang": 2.53}}, "orbital_levels_from_the_vacuum_eV": {"about": "An empty level within 1.2 eV of the vacuum is left out.", "r²SCAN+rVV10": {"free_adsorbate": {"highest_filled": -8.41, "lowest_empty": -7.13}}}, "notes_on_the_results": {"doubts": ["In r²SCAN+rVV10, the DFT code gave the warning density_in_vacuum for the slab with the adsorbate.", "In rev-vdW-DF2, the DFT code gave the warning density_in_vacuum for the slab with the adsorbate.", "In RPBE, the DFT code gave the warning density_in_vacuum for the slab with the adsorbate."]}, "runs_below": "They are those on the slab with its adsorbate, and any that ran out of memory. The references' had like inputs, and are left out with their warnings. The first steps were stopped after six on purpose, which the DFT code can call a failure.", "run_times": ["relaxations with a learned potential, and not DFT (105 atoms): 6 s on one shared H100.", "search for poses with the learned potential PET-MAD-S 1.6.0 and D3 (105 atoms): 464 s on 16 vCPUs (AMD EPYC).", "r²SCAN+rVV10 first steps from several poses in the DFT code (105 atoms): 920 s on 8 vCPUs (AMD EPYC).", "r²SCAN+rVV10 relaxation (105 atoms): 222 s on 8 vCPUs (AMD EPYC).", "r²SCAN+rVV10 forces at displaced structures, for vibrations, in the DFT code (105 atoms): 1,389 s on 8 vCPUs (AMD EPYC).", "r²SCAN+rVV10 single point, 2 runs (105 atoms): 320 to 1,285 s each on 16 vCPUs (AMD EPYC, Intel Xeon).", "rev-vdW-DF2 relaxation (105 atoms): 91 s on 8 vCPUs (AMD EPYC).", "rev-vdW-DF2 single point (105 atoms): 76 s on 16 vCPUs (AMD EPYC).", "vdW-DF2 relaxation (105 atoms): 371 s on 8 vCPUs (Intel Xeon).", "vdW-DF2 single point (105 atoms): 104 s on 16 vCPUs (AMD EPYC).", "RPBE relaxation (105 atoms): 100 s on 8 vCPUs (AMD EPYC).", "RPBE single point (105 atoms): 95 s on 16 vCPUs (AMD EPYC)."]}